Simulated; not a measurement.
{"formula": "W3Al4", "space_group": "I4/mmm", "property": "Bader charges", "method": {"name": "r²SCAN, with Bader's analysis of the density", "program": "our DFT code", "known_error": "In our tests on over 100 crystals, our DFT code's and VASP's mean charges of an element differed by 0.01 e in the median, and by about 0.3 e at most, in perchlorates, where our DFT code's match a calculation with all the electrons."}, "notes": ["Sites are numbered by element in the order of the structure's list, and are given only where an element's atoms differ by 0.05 e or more.", "A Bader charge is not an oxidation state: in a salt it's usually smaller, and in an alloy it also counts how the atoms share the space.", "Our own script averages the atoms' charges, and gives any maximum of the density on a bond between two like atoms of a non-metal or metalloid to those atoms.", "Electrons between the atoms, as in an electride, count as an atom's unless the density has a maximum there.", "The values leave out spin–orbit coupling."], "values": {"mean_charges_e": {"W": -1.59, "Al": 1.19}, "charges_of_unlike_sites_e": {"W1": -2.5, "W2": -1.14}, "mean_basin_volumes_Å3": {"W": 23.3, "Al": 9.2}}, "structure": {"cell": {"a": 3.223, "c": 20.59}, "sites": [["W", "2a", 0, 0, 0], ["W", "4e", 0, 0, 0.2837], ["Al", "4e", 0, 0, 0.1435], ["Al", "4e", 0, 0, 0.4304]], "relaxed_in": "r²SCAN", "starting_structure": "a calculated one from the Alexandria database"}, "ground_state": {"method": "r²SCAN", "program": "our DFT code", "energy_above_hull_meV_per_atom": 113, "magnetic_order": "none"}, "run_times": {"this_property": ["Our DFT code, r²SCAN single point with Bader charges (7 atoms, 1,125 k-points): 46 s on 4 vCPUs (AMD EPYC)."]}}